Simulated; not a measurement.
{"formula": "RbZrS2F", "space_group": "P2_1/m", "property": "relaxed structure and formation energy", "method": {"name": "r²SCAN+rVV10", "program": "dft"}, "notes": ["A learned potential took the relaxation's first steps, and DFT finished it. No distortion of lower symmetry was looked for, except any that an order of spins or orbitals brings, so the crystal may be unstable against one.", "The hull is built from a list of measured and predicted phases of these elements, in the same method. Most of those were relaxed by a learned potential and then loosely by DFT, which in a few left the potential's cell as it was.", "In our tests the cohesive energies of 22 transition metals missed by 0.4 eV per atom on average, and a compound carries its elements' errors in proportion.", "A label such as S1 counts that element's sites, in the structure's order.", "Our list of phases has no other structure of this formula, so none was compared.", "The gap in r²SCAN+rVV10 is typically 20 to 30% too narrow, by our tests."], "structure": {"cell": {"a": 7.797, "b": 3.754, "c": 8.766, "beta": 108.17}, "sites": [["Rb", "2e", 0.1994, 0.25, 0.3003], ["Zr", "2e", 0.3321, 0.25, 0.823], ["S", "2e", 0.6525, 0.25, 0.3633], ["S", "2e", 0.6786, 0.25, 0.9688], ["F", "2e", 0.0629, 0.25, 0.7609]], "relaxed_in": "r²SCAN+rVV10", "before_relaxation": {"source": "a calculated one from the Alexandria database", "space_group": "P2_1/m", "cell": {"a": 8.024, "b": 3.772, "c": 8.94, "beta": 108.1}, "sites": [["Rb", "2e", 0.2002, 0.25, 0.3027], ["Zr", "2e", 0.3338, 0.25, 0.8267], ["S", "2e", 0.6503, 0.25, 0.3572], ["S", "2e", 0.6722, 0.25, 0.9663], ["F", "2e", 0.0664, 0.25, 0.7659]]}}, "values": {"formation_energy_eV_per_atom": -2.391, "energy_above_hull_meV_per_atom": 0, "cohesive_energy_eV_per_atom": 5.16, "band_gap_eV": 2.06, "gap_is_direct": false, "least_direct_gap_eV": 2.08, "density_g_per_cm3": 3.54, "volume_Å3_per_atom": 24.38, "magnetic_order": "none", "dimensions_of_bonding": 3, "is_polar": false, "nearest_neighbours_Å": {"Zr–F": 2.0, "Zr–S": 2.52, "Rb–F": 2.7}, "neighbours": {"Rb": "2 F at 2.70 Å (88° apart) and 5 S (4 at 3.38 and 1 at 3.40 Å)", "Zr": "1 F at 2.00 Å and 5 S (2 at 2.52, 1 at 2.60 and 2 at 2.64 Å) [ZrFS₅ octahedron, angles 85 to 97°]", "S1": "2 Zr at 2.52 Å (97° apart) and 3 Rb (2 at 3.38 and 1 at 3.40 Å)", "S2": "3 Zr (1 at 2.60 and 2 at 2.64 Å) and 2 Rb at 3.38 Å", "F": "1 Zr at 2.00 Å and 2 Rb at 2.70 Å"}, "shortest_distances_of_other_pairs_Å": {"Rb–Rb": 3.75, "Zr–Zr": 3.75}, "lowest_mixture_of_other_formulas": [{"formula": "Rb2ZrS2F2", "space_group": "C2/m", "share_of_atoms": 0.7, "formation_energy_eV_per_atom": -2.629, "structure_is_from": "our own calculations"}, {"formula": "ZrS2", "space_group": "P-3m1", "share_of_atoms": 0.3, "formation_energy_eV_per_atom": -1.796, "structure_is_from": "the Materials Project"}], "energy_above_that_mixture_meV_per_atom": -12}, "notes_on_the_results": {"notes": ["Through its 5 S and 1 F, Zr shares edges with 4 Zr. That count leaves out Rb.", "The formation energy is relative to bcc Rb, ω-Zr (lower in r²SCAN+rVV10 than its usual form), orthorhombic S₈ and F₂ molecules.", "The relaxed crystal is itself among the listed phases, one from Alexandria.", "No moments survive from a start with parallel spins.", "The band gap is indirect, from Γ to the zone-boundary point k = (0.5, 0, 0). The least direct gap lies at Γ. Here k is in the reciprocal axes of the conventional cell."], "on_the_method": {"known_error": "On compounds with a large volume per atom in our tests, it missed measured formation enthalpies by 0.06 eV per atom and volumes by 1.7% on average. Its competing phases and elements may have used any of our builds. Put on one zero, their energies agreed within 0.13 meV per atom in nine of ten, but about one magnetic run in fifty ended in another state."}}, "run_times": {"relaxation_and_ground_state": ["The learned potential PET-MAD, first guess at the structure, which DFT may not use (10 atoms): 11 s on 4 vCPUs (AMD EPYC).", "r²SCAN+rVV10 single point (10 atoms, 36 k-points, spin-polarised): 11 s on 4 vCPUs (AMD EPYC).", "r²SCAN+rVV10 single point (10 atoms, 168 k-points): 14 s on 16 vCPUs (Intel Xeon).", "r²SCAN+rVV10 relaxation (10 atoms, 36 k-points, 6 steps): 8 s on 16 vCPUs (AMD EPYC).", "r²SCAN+rVV10 single point with band energies (10 atoms, 36 k-points, bands at 102 k-points): 5 s on 16 vCPUs (AMD EPYC).", "r²SCAN+rVV10 single point with band energies (10 atoms, 36 k-points, bands at 22 k-points): 8 s on 4 vCPUs (AMD EPYC).", "Together these used 9.2 vCPU-minutes."]}}